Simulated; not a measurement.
{"material": "Fm-3m YH₂(111) on P4/mmm MnIr(110)", "family": "joints between two conductors", "design": {"substrate": "MnIr", "film": "YH2", "fit": 1}, "method": "One abrupt interface between two stoichiometric slabs in vacuum, at 0 K, with the film strained to the substrate. Indices are on the axes of each space group's standard setting. Each crystal was relaxed beforehand in r²SCAN+rVV10 in VASP. The learned potential PET-MAD ranked its faces and endings, and with D3 chose the arrangement, and but for magnetic metals and some other magnets set the film's thinning and inner displacements and each slab's far face, which DFT holds as they are. r²SCAN+rVV10 in our DFT code (PAW, 480 eV, dipole correction) relaxed up to 6 Å on each side of the interface, and the same atoms of each slab alone, for up to three pairs of endings. The values are those of the pair with the highest work of separation less the cost of its two cuts, which is the potential's less what the bare slabs gain in DFT.", "check_against_measurements": {"summary": "The works were compared with published values for 30 pairs. The 6 pairs of solid elements, whose values rest on estimated surface energies, were 0.27 J/m² off (root mean square), but the 24 of a metal on a carbide, nitride or boride, mostly measured as liquid drops and then raised by 28% (the median by which the solid metals' calculated surface energies exceed their liquids' measured surface tensions), were 1.3 J/m² too high on average, and their differences hardly beat predicting none (1.15 against 1.26 J/m²). The work functions of 41 faces, nearly all of elements, were 0.31 eV off, and 0.11 eV too low on average. Works between other compounds, and the distance, are unchecked. About a fifth of the library was added after this comparison: most of its magnets, ordered alloys and semimetals, every crystal of over 24 atoms, and those with Pr, Nd or a noble gas.", "properties": {"work of separation": {"bar": "missed, with an error in a change of 1.18 J/m², against a bar of 0.45 and 1.44 for predicting no change", "least_change_taken_as_resolved": "1.45 J/m²"}, "contact potential": {"bar": "missed, with an error in a change of 0.41 eV, against a bar of 0.30 and 0.82 for predicting no change", "least_change_taken_as_resolved": "0.45 eV"}}}, "warnings": ["r²SCAN often makes a magnetic metal's moments too large, as it may MnIr's.", "Nothing tests how far the two crystals would react in time, or whether this interface could be grown. Other faces, endings or oxygen contents can give very different values."], "caution": "Some of these results are doubtful; see the notes after them.", "substrate": {"formula": "MnIr", "space_group": "P4/mmm", "lattice_lengths_A": [2.728, 2.728, 3.598], "face": "(110)", "cells_in_the_ending": 1, "outer_planes_before_relaxing": "MnIr, MnIr at 1.9 Å", "on_the_relaxed_bare_face": "each element's outermost atom lies at a depth of 0.0 Å for Mn and 0.1 Å for Ir", "bare_work_function_eV": 4.88}, "film": {"formula": "YH2", "space_group": "Fm-3m", "lattice_lengths_A": [5.192, 5.192, 5.192], "face": "(111)", "cells_in_the_ending": 1, "outer_planes_before_relaxing": "H, Y at 0.7 Å, H at 1.5 Å, H at 3.0 Å", "on_the_relaxed_bare_face": "each element's outermost atom lies at a depth of 0.0 Å for H and 1.0 Å for Y", "note": "The lattice lengths are the unstrained crystal's, and the bare levels the strained film's.", "bare_work_function_eV": 2.92}, "fit": "6 cells of YH₂(111) on 5 of MnIr(110), with [10-1] along [001], in 69.4 Å² and 132 atoms; the film is strained by +1.1% and −2.0% in the plane and +0.3% along its normal", "values": {"work_of_separation_J_per_m2": 2.74, "shortest_distance_across_A": 1.7, "contact_potential_eV": -1.96}, "standard_errors": {}, "definitions": {"work_of_separation_J_per_m2": "The energy to part the interface into two relaxed slabs, with the film still strained.", "shortest_distance_across_A": "The shortest distance between an atom of the substrate and one of the film.", "contact_potential_eV": "The film's work function less the substrate's, on the bare faces that join."}, "search": ["the learned potential PET-MAD, with D3's dispersion, relaxed 32 placings, and has a work of separation of 2.85 J/m² for this one", "MnIr ends, before relaxing and in one cell of its face, in MnIr, MnIr at 1.9 Å", "YH₂ ends, before relaxing and in one cell of its face, in H, Y at 0.7 Å, H at 1.5 Å, H at 3.0 Å", "MnIr's (110) is (100) on the fcc-like axes that are often used for it", "the potential has no spin, and was given V in place of Mn", "in the search, magnetic MnIr kept its bulk's structure throughout"], "other_endings": [], "bonding": "shortest distance across 1.70 Å (H–Ir, the film's atom first); contacts within 1.17 times their covalent radii and 0.7 Å of both atoms' shortest: H–Ir 1.4 per nm² at 1.70 Å, H–Mn 2.9 per nm² at 1.85–1.86 Å, Y–Ir 10.1 per nm² at 2.68–3.57 Å, Y–Mn 7.2 per nm² at 2.76–3.35 Å", "magnetism": ["bulk MnIr is antiferromagnetic, with 3.4 µB on Mn, which came lowest from 6 collinear starts in VASP's r²SCAN before it was relaxed, by 252 meV for each magnetic atom; longer and non-collinear orders weren't tried, and the real crystal's may differ", "in our DFT code's spheres, which differ from VASP's, its magnetic atoms nearest the interface have 3.0 to 3.7 µB on Mn, against 3.9 µB on Mn at the bare face; inside the slab they have 3.4 µB on Mn", "MnIr's cells are counted as magnetic ones, and its slab's moments needn't cancel", "with spins started as in the bulk, the joined cell has 0.4 µB, and its parts 0.6"], "moments_of_the_structures_atoms_bohr_magnetons": [0.08, -3.85, 3.5, 0.12, 0.01, -3.35, 3.42, -0.02, -0.11, -3.43, 3.14, 0.04, 0.08, -3.86, 3.52, 0.12, 0.05, -3.35, 3.43, -0.04, -0.06, -3.39, 3.37, 0.04, 0.08, -3.85, 3.51, 0.13, 0.02, -3.36, 3.43, -0.01, -0.08, -3.54, 3.74, -0.01, 0.08, -3.86, 3.51, 0.12, 0.03, -3.36, 3.41, -0.05, -0.12, -3.38, 3.05, -0.0, 0.09, -3.85, 3.52, 0.13, 0.06, -3.35, 3.39, -0.03, -0.08, -3.51, 3.56, 0.01, 0.0, 0.0, 0.0, -0.0, -0.0, -0.0, -0.0, 0.0, 0.0, 0.0, 0.01, 0.01, -0.0, 0.0, 0.0, -0.0, 0.0, 0.0, 0.0, -0.0, -0.0, -0.0, -0.01, -0.01, 0.0, -0.0, 0.0, 0.0, 0.0, 0.0, 0.0, 0.01, 0.0, 0.0, -0.01, -0.0, 0.0, 0.0, 0.0, 0.0, 0.0, -0.0, 0.0, -0.0, -0.0, -0.0, -0.01, -0.01, -0.0, 0.0, -0.0, 0.0, -0.0, 0.0, 0.0, 0.01, -0.0, 0.01, -0.02, -0.0, -0.0, -0.0, -0.0, -0.0, 0.0, 0.0, 0.0, 0.0, -0.0, 0.0, -0.0, 0.0], "structure": {"cell_A": [[3.598, 0.0, 0.0], [0.0, 19.292, 0.0], [0.0, 0.0, 35.84]], "symbols": "Ir Mn Mn Ir Ir Mn Mn Ir Ir Mn Mn Ir Ir Mn Mn Ir Ir Mn Mn Ir Ir Mn Mn Ir Ir Mn Mn Ir Ir Mn Mn Ir Ir Mn Mn Ir Ir Mn Mn Ir Ir Mn Mn Ir Ir Mn Mn Ir Ir Mn Mn Ir Ir Mn Mn Ir Ir Mn Mn Ir H Y H H Y H H Y H H Y H H Y H H Y H H Y H H Y H H Y H H Y H H Y H H Y H H Y H H Y H H Y H H Y H H Y H H Y H H Y H H Y H H Y H H Y H H Y H H Y H", "substrate_atoms": 60, "positions_from_the_learned_potential_A": [[1.8, 0.0, 6.83], [0.0, 1.93, 6.83], [0.0, 0.0, 8.76], [1.8, 1.93, 8.76], [1.8, 0.0, 10.69], [0.0, 1.93, 10.69], [0.0, 0.0, 12.62], [1.8, 1.93, 12.62], [1.8, 0.0, 14.55], [0.0, 1.93, 14.55], [0.0, 0.0, 16.48], [1.8, 1.93, 16.48], [1.8, 3.86, 6.83], [0.0, 5.79, 6.83], [0.0, 3.86, 8.76], [1.8, 5.79, 8.76], [1.8, 3.86, 10.69], [0.0, 5.79, 10.69], [0.0, 3.86, 12.62], [1.8, 5.79, 12.62], [1.8, 3.86, 14.55], [0.0, 5.79, 14.55], [0.0, 3.86, 16.48], [1.8, 5.79, 16.48], [1.8, 7.72, 6.83], [0.0, 9.65, 6.83], [0.0, 7.72, 8.76], [1.8, 9.65, 8.76], [1.8, 7.72, 10.69], [0.0, 9.65, 10.69], [0.0, 7.72, 12.62], [1.8, 9.65, 12.62], [1.8, 7.72, 14.55], [0.0, 9.65, 14.55], [0.0, 7.72, 16.48], [1.8, 9.65, 16.48], [1.8, 11.58, 6.83], [0.0, 13.5, 6.83], [0.0, 11.58, 8.76], [1.8, 13.5, 8.76], [1.8, 11.58, 10.69], [0.0, 13.5, 10.69], [0.0, 11.58, 12.62], [1.8, 13.5, 12.62], [1.8, 11.58, 14.55], [0.0, 13.5, 14.55], [0.0, 11.58, 16.48], [1.8, 13.5, 16.48], [1.8, 15.43, 6.83], [0.0, 17.36, 6.83], [0.0, 15.43, 8.76], [1.8, 17.36, 8.76], [1.8, 15.43, 10.69], [0.0, 17.36, 10.69], [0.0, 15.43, 12.62], [1.8, 17.36, 12.62], [1.8, 15.43, 14.55], [0.0, 17.36, 14.55], [0.0, 15.43, 16.48], [1.8, 17.36, 16.48], [0.18, 1.72, 29.01], [0.18, 3.85, 28.07], [1.98, 2.76, 27.39], [0.17, 3.84, 25.88], [1.97, 2.75, 25.1], [0.17, 1.66, 24.35], [1.97, 2.74, 22.86], [0.17, 1.64, 22.12], [0.2, 3.76, 21.4], [0.16, 1.69, 19.88], [0.33, 3.79, 19.16], [2.08, 2.62, 18.05], [1.98, 17.79, 29.01], [1.98, 0.63, 28.07], [0.18, 18.84, 27.39], [1.97, 0.62, 25.88], [0.17, 18.82, 25.1], [1.97, 17.74, 24.35], [0.16, 18.81, 22.86], [1.96, 17.74, 22.1], [1.96, 0.57, 21.37], [1.94, 17.82, 19.89], [1.92, 0.54, 19.09], [0.1, 18.93, 18.29], [0.18, 14.58, 29.01], [0.18, 16.71, 28.07], [1.98, 15.62, 27.39], [0.17, 16.7, 25.88], [1.97, 15.61, 25.1], [0.17, 14.52, 24.35], [1.96, 15.6, 22.84], [0.16, 14.51, 22.1], [0.15, 16.66, 21.35], [0.15, 14.33, 19.87], [0.13, 16.74, 19.05], [1.94, 15.59, 19.88], [1.98, 11.36, 29.01], [1.98, 13.49, 28.07], [0.18, 12.4, 27.39], [1.97, 13.48, 25.88], [0.17, 12.39, 25.1], [1.97, 11.3, 24.35], [0.16, 12.38, 22.84], [1.96, 11.28, 22.1], [1.96, 13.41, 21.41], [1.93, 11.31, 19.87], [1.96, 13.4, 19.1], [0.1, 12.06, 18.27], [0.18, 8.15, 29.01], [0.18, 10.28, 28.07], [1.98, 9.19, 27.39], [0.17, 10.27, 25.88], [1.97, 9.18, 25.1], [0.17, 8.09, 24.35], [1.97, 9.16, 22.84], [0.18, 8.07, 22.13], [0.16, 10.19, 21.35], [0.16, 7.96, 19.87], [0.13, 10.0, 19.04], [1.94, 9.06, 19.93], [1.98, 4.93, 29.01], [1.98, 7.06, 28.07], [0.18, 5.97, 27.39], [1.97, 7.05, 25.88], [0.17, 5.96, 25.1], [1.97, 4.87, 24.35], [0.19, 5.95, 22.85], [1.99, 4.84, 22.12], [1.98, 6.96, 21.4], [2.1, 4.63, 19.92], [1.97, 6.97, 19.09], [0.23, 5.82, 19.94]], "relaxed_positions_A": [[1.8, 0.0, 6.83], [0.0, 1.93, 6.83], [0.0, 0.0, 8.76], [1.8, 1.93, 8.76], [1.8, 0.0, 10.69], [0.0, 1.93, 10.69], [-0.0, 0.01, 12.65], [1.8, 1.91, 12.62], [1.8, 0.02, 14.66], [-0.0, 1.89, 14.59], [-0.0, -0.06, 16.61], [1.79, 2.04, 16.6], [1.8, 3.86, 6.83], [0.0, 5.79, 6.83], [0.0, 3.86, 8.76], [1.8, 5.79, 8.76], [1.8, 3.86, 10.69], [0.0, 5.79, 10.69], [-0.0, 3.86, 12.58], [1.8, 5.8, 12.61], [1.8, 3.85, 14.47], [-0.0, 5.82, 14.55], [-0.0, 3.88, 16.21], [1.79, 5.69, 16.49], [1.8, 7.72, 6.83], [0.0, 9.65, 6.83], [0.0, 7.72, 8.76], [1.8, 9.65, 8.76], [1.8, 7.72, 10.69], [0.0, 9.65, 10.69], [-0.0, 7.72, 12.65], [1.8, 9.64, 12.64], [1.8, 7.71, 14.63], [-0.0, 9.64, 14.61], [0.0, 7.72, 16.54], [1.8, 9.65, 16.62], [1.8, 11.58, 6.83], [0.0, 13.5, 6.83], [0.0, 11.58, 8.76], [1.8, 13.5, 8.76], [1.8, 11.58, 10.69], [0.0, 13.5, 10.69], [-0.0, 11.55, 12.64], [1.8, 13.49, 12.59], [1.8, 11.53, 14.61], [-0.0, 13.49, 14.46], [-0.0, 11.64, 16.57], [1.8, 13.54, 16.28], [1.8, 15.43, 6.83], [0.0, 17.36, 6.83], [0.0, 15.43, 8.76], [1.8, 17.36, 8.76], [1.8, 15.43, 10.69], [0.0, 17.36, 10.69], [-0.0, 15.45, 12.59], [1.8, 17.39, 12.61], [1.8, 15.48, 14.5], [-0.0, 17.39, 14.56], [-0.0, 15.41, 16.35], [1.8, 17.27, 16.52], [0.01, 1.65, 28.92], [0.01, 3.78, 27.99], [1.81, 2.7, 27.3], [0.0, 3.78, 25.79], [1.8, 2.69, 25.02], [0.0, 1.6, 24.27], [1.8, 2.68, 22.77], [0.0, 1.6, 22.07], [0.0, 3.7, 21.25], [0.0, 1.66, 19.84], [0.01, 3.77, 18.97], [1.81, 2.51, 18.24], [1.81, 17.73, 28.92], [1.81, 0.57, 27.99], [0.01, 18.77, 27.3], [1.8, 0.56, 25.79], [0.0, 18.76, 25.02], [1.8, 17.67, 24.27], [0.0, 18.75, 22.78], [1.8, 17.69, 22.05], [1.8, 0.53, 21.32], [1.8, 17.72, 19.85], [1.8, 0.46, 19.09], [0.0, 18.83, 18.42], [0.01, 14.52, 28.92], [0.01, 16.65, 27.99], [1.81, 15.56, 27.3], [0.0, 16.64, 25.79], [1.8, 15.55, 25.02], [0.0, 14.46, 24.27], [1.8, 15.54, 22.76], [0.0, 14.43, 22.03], [0.0, 16.57, 21.26], [0.01, 14.26, 19.76], [0.01, 16.67, 18.96], [1.81, 15.48, 19.66], [1.81, 11.3, 28.92], [1.81, 13.43, 27.99], [0.01, 12.34, 27.3], [1.8, 13.42, 25.79], [0.0, 12.33, 25.02], [1.8, 11.24, 24.27], [0.0, 12.32, 22.75], [1.8, 11.23, 22.04], [1.8, 13.34, 21.27], [1.8, 11.26, 19.82], [1.81, 13.34, 18.95], [0.0, 12.08, 18.37], [0.01, 8.08, 28.92], [0.01, 10.21, 27.99], [1.81, 9.13, 27.3], [0.0, 10.21, 25.79], [1.8, 9.12, 25.02], [0.0, 8.03, 24.27], [1.8, 9.1, 22.8], [0.0, 8.03, 22.06], [0.0, 10.18, 21.3], [0.01, 7.89, 19.77], [0.01, 9.98, 19.02], [1.8, 9.01, 20.16], [1.81, 4.87, 28.92], [1.81, 7.0, 27.99], [0.01, 5.91, 27.3], [1.8, 6.99, 25.79], [0.0, 5.9, 25.02], [1.8, 4.81, 24.27], [0.0, 5.89, 22.76], [1.8, 4.78, 22.07], [1.8, 6.87, 21.31], [1.81, 4.56, 19.82], [1.81, 6.9, 19.06], [0.01, 5.77, 19.75]], "largest_force_eV_per_A": 0.062}, "notes_on_the_results": {"warnings": ["The joined cell has rearranged, moving an atom of H in YH₂ by 1.9 Å, and another search could end elsewhere."]}, "run_times": ["structure search with the learned potential PET-MAD and D3 (132 atoms): 246 s on 16 vCPUs (AMD EPYC).", "r²SCAN+rVV10 relaxation of a slab in our DFT code, 3 runs (60 to 132 atoms): 61 to 2,117 s each on 16 vCPUs (AMD EPYC).", "r²SCAN+rVV10 single point of a slab in our DFT code (132 atoms): 384 s on 60 vCPUs (Intel Xeon).", "r²SCAN+rVV10 single point of a slab in our DFT code, 2 runs (60 to 72 atoms): 36 to 100 s each on 16 vCPUs (AMD EPYC)."]}